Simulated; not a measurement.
{"formula": "VFe2AlB4", "space_group": "Pmmm", "property": "electric field gradients and quadrupole couplings", "method": {"name": "r²SCAN", "program": "dft", "known_error": "In our tests on 74 crystals, none a known magnet or with a U, 83 quadrupole couplings lay typically 10% from the measured ones, but small ones can be far off, and in four salts with nearly degenerate d orbitals Fe's Mössbauer splittings were mostly 1.6 to 3 times too large."}, "notes": ["The gradients are for atoms at rest. Vzz is the tensor's principal value of largest size. A coupling is the size of eQVzz/h, for the isotope's tabulated quadrupole moment Q (Stone, IAEA, INDC(NDS)-0833, 2021). A site's number counts its element's sites in the structure's order.", "The gradients are those of the magnetic state, whose order, uneven filling of the orbitals or slight distortion can give a site a gradient or an asymmetry that the structure's symmetry forbids. Where it makes a site's atoms differ, the largest is given. An NQR line leaves out the hyperfine field of that order, which would split it.", "The remaining notes are on the crystal's structure and ground state.", "r²SCAN puts the magnetic metals Cr, Fe and Co too low in energy beside many of their compounds, so one that has been made can seem unstable, most of all where that element is among its competing phases.", "r²SCAN can give a metal moments that are too large, or that the real one lacks, and can choose the wrong order."], "caution": "Some of these results are doubtful; see the notes after them.", "values": {"sites": {"V": {"Vzz_1e21_V_per_m2": -1.91, "asymmetry": 0.07, "isotope": "51V", "quadrupole_coupling_size_MHz": 2.4, "highest_NQR_line_MHz": 0.514}, "Fe": {"Vzz_1e21_V_per_m2": -2.09, "asymmetry": 0.66}, "Al": {"Vzz_1e21_V_per_m2": -1.43, "asymmetry": 0.06, "Vzz_axis": "along c (towards a neighbouring B)", "isotope": "27Al", "quadrupole_coupling_size_MHz": 5.06, "highest_NQR_line_MHz": 1.52}, "B1": {"Vzz_1e21_V_per_m2": -0.39, "asymmetry": 0.36, "isotope": "11B", "quadrupole_coupling_size_MHz": 0.382, "highest_NQR_line_MHz": 0.195}, "B2": {"Vzz_1e21_V_per_m2": -0.16, "asymmetry": 0.1, "isotope": "11B", "quadrupole_coupling_size_MHz": 0.158, "highest_NQR_line_MHz": 0.079}}}, "structure": {"cell": {"a": 2.929, "b": 2.929, "c": 8.005}, "sites": [["V", "1a", 0, 0, 0], ["Fe", "2r", 0, 0.5, 0.2996], ["Al", "1d", 0.5, 0, 0.5], ["B", "2s", 0.5, 0, 0.2232], ["B", "2t", 0.5, 0.5, 0.1088]], "relaxed_in": "r²SCAN", "starting_structure": "a calculated one, made by putting other elements into a structure from the Materials Project or the Crystallography Open Database and relaxing it with the learned potential PET-OMat"}, "ground_state": {"method": "r²SCAN", "program": "dft", "energy_above_hull_meV_per_atom": 3, "magnetic_order": "antiferromagnetic"}, "notes_on_the_results": {"notes": ["By Löwdin's projections, Al's p orbital along the axis of Vzz holds 0.70 electrons, and the two across it 0.79 each on average. These counts move charge from anions to cations, so they compare only between sites with like neighbours, and to about 0.03 electron. In our tests an imbalance of under 0.2 electron followed the gradient poorly.", "At V, Fe, B1 and B2, a coarser mesh of k-points may change the gradient by up to a quarter, or by 0.04 × 10²¹ V/m² where it is small."]}, "run_times": {"this_property": ["r²SCAN single point with electric field gradients, 2 runs (16 atoms, spin-polarised): 20 s (676 k-points) and 34 s (1,344 k-points) on 16 vCPUs (AMD EPYC).", "r²SCAN single point (16 atoms, 676 k-points, spin-polarised): 30 s on 16 vCPUs (AMD EPYC).", "Together these used 22 vCPU-minutes."]}}